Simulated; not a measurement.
{"reaction": "Te(OiPr)2 → Te(OiPr) + OiPr", "what": "Loss of OiPr from diisopropoxotellurium as a radical, in the gas", "ligands": {"OiPr": "isopropoxo"}, "about": "Each species is calculated as one uncharged molecule in vacuum, in its lowest form found, whatever its form in a real solid, liquid or vapour. Molecules are chosen to fill series, and some have never been made.", "series": ["Loss of OiPr from M(OiPr)2 as a radical, in the gas", "Loss of X from TeX2 as a radical, in the gas", "Loss of OiPr from Te(OiPr)Z as a radical, in the gas"], "method": {"program": "The DFT code, in Gaussian basis sets, with all electrons and scalar relativity (X2C).", "structures": "Shapes, conformers and spins were searched with the learned potential OrbMol-v2. The lowest few of each spin were then relaxed in PBE0-D3(BJ), which also gave the harmonic vibrations. That used x2c-TZVPPall on C and H, and the energies' basis on other atoms.", "energies": "Single points on those structures, each with a search for lower electronic states, in x2c-TZVPPall (quadruple zeta from K on) with added diffuse functions, and with no counterpoise correction. Open shells are unrestricted, and so is a singlet where that lowers it. Each species has the spin that is lowest in ωB97M-V, which is the main method. ωB97M(2) is a double hybrid.", "CCSD(T)": "On restricted Hartree–Fock orbitals, in x2c-TZVPPall, plus MP2's change on going to x2c-QZVPPall with added diffuse functions. Hf to Hg instead have cc-pwCVTZ-PP and cc-pwCVQZ-PP, with core potentials. The valence is correlated, with any shells just under it, and the rest is frozen. It isn't extrapolated to a complete basis.", "thermal_terms": "An ideal gas at 1 bar, of rigid rotors with PBE0-D3(BJ)'s unscaled harmonic vibrations. The entropy of modes under about 100 cm⁻¹ is damped by Grimme's formula. Only one conformer counts, so entropies and free energies of floppy molecules are rough. All the methods share these terms, and the spin–orbit shift.", "charges_and_bond_orders": "Intrinsic charges and spin populations come from the DFT code's own form of intrinsic atomic orbitals, and bond orders are Wiberg–Mayer indices in similar orbitals.", "spin_orbit_coupling": "Its shift is that of self-consistent two-component PBE0, in a triple-zeta basis with spin–orbit core potentials on heavy atoms. A light degenerate radical has its first-order lowering instead, and a free F, Cl or Br atom has its hydride's shift plus that lowering (an atom's from the DFT code's built-in PBE atom)."}, "check_against_measurements": "This reaction counts as unchecked, as the check had too few cases like it. On 36 measured main-group bond enthalpies (nearly all to H, halogens or alkyls, and none of them to Ga or In), ωB97M-V is off by a mean of 10 kJ/mol (3.1%), and passes the marks that were set beforehand.", "check_of_the_search": "Of 139 random reactions that were searched again, with 2.5 times the effort and other random starts, 0 of 263 species and 2 of 32 saddles came out over 4 kJ/mol lower. The largest fall in a barrier was 41 kJ/mol (13%). The reaction enthalpies moved by a mean of 0.1 kJ/mol (0.04%). That leaves out 1 whose repeat hadn't ended.", "products_less_reactants": {"enthalpy_at_298_K_kJ_per_mol": {"ωB97M-V": 239.7, "PBE0-D3(BJ)": 230.4, "r²SCAN-D4": 226.0, "ωB97M(2)": 252.2, "CCSD(T)": 251.5}, "agreement": "The 5 values agree on its sign. They span 26 kJ/mol, or 11% of ωB97M-V's.", "its_parts_kJ_per_mol": {"ωB97M-V electronic energy": 261.4, "spin–orbit shift": -11.6, "PBE0-D3(BJ) zero-point energy": -10.6, "heating to 298 K": 0.5}, "PBE0-D3(BJ)_entropy_at_298_K_J_per_mol_K": 198, "ωB97M-V_Gibbs_energy_at_1_bar_kJ_per_mol": {"298 K": 181, "500 K": 138, "700 K": 97}, "D3(BJ)_dispersion's_part_of_PBE0's_value_kJ_per_mol": 14.7}, "the_broken_bond_in_PBE0-D3(BJ)": {"ligand": "OiPr", "distances_Å": {"Te–O": 1.943}, "bond_order": 0.82, "relaxed_force_constant_N_per_m": 323, "ligand's_intrinsic_charge_e": -0.41, "ligand's_Bader_charge_e": -0.56, "electronic_energy_to_part_the_unrelaxed_fragments_kJ_per_mol": 259, "their_relaxation_afterwards_kJ_per_mol": {"the rest": 0, "the ligand": -7}}, "ceilings_on_the_rate": {"method": "A rough ceiling, as no path was searched: the equilibrium constant, times the rate at which the two products would rejoin if every collision of hard spheres 5 Å across did so, and at most kT/h. A barrier to rejoining, a change of spin or the need to line up makes the real rate lower, perhaps by powers of ten. It's the forward rate alone, in the high-pressure limit, so a small molecule at a reactor's pressure can be far slower, and a surface far faster. The rates aren't checked against measurements, and an error of 10 kJ/mol changes one 8-fold at 300 °C. The methods share their entropies, whose error can be tenfold too, and isn't in the spread.", "200 °C": {"log10_of_the_rate_per_s": {"ωB97M-V": -6.1, "PBE0-D3(BJ)": -5.1, "r²SCAN-D4": -4.6, "ωB97M(2)": -7.5, "CCSD(T)": -7.4}, "spread_across_methods_in_powers_of_ten": 2.9, "in_ωB97M-V": {"set_by": "the products' parting", "ΔH_kJ_per_mol": 238, "log10_of_the_prefactor_of_exp(−ΔH/RT)_per_s": 20.1}}, "300 °C": {"log10_of_the_rate_per_s": {"ωB97M-V": -1.5, "PBE0-D3(BJ)": -0.7, "r²SCAN-D4": -0.3, "ωB97M(2)": -2.6, "CCSD(T)": -2.6}, "spread_across_methods_in_powers_of_ten": 2.4, "in_ωB97M-V": {"set_by": "the products' parting", "ΔH_kJ_per_mol": 237, "log10_of_the_prefactor_of_exp(−ΔH/RT)_per_s": 20.1}}, "400 °C": {"log10_of_the_rate_per_s": {"ωB97M-V": 1.8, "PBE0-D3(BJ)": 2.5, "r²SCAN-D4": 2.8, "ωB97M(2)": 0.8, "CCSD(T)": 0.8}, "spread_across_methods_in_powers_of_ten": 2.0, "in_ωB97M-V": {"set_by": "the products' parting", "ΔH_kJ_per_mol": 236, "log10_of_the_prefactor_of_exp(−ΔH/RT)_per_s": 20.0}}}, "species": [{"species": "Te(OiPr)2", "name": "diisopropoxotellurium", "formula": "C6H14O2Te", "spin": "singlet", "starts_relaxed": {"by the learned potential": 32, "by DFT, until clearly higher": 3}, "in_PBE0-D3(BJ)": {"bonds_to_the_centre": [{"ligand": "OiPr", "count": 2, "distances_Å": {"Te–O": 1.943}, "bond_order": 0.82, "relaxed_force_constant_N_per_m": 323, "ligand's_intrinsic_charge_e": -0.41}], "angles_degrees": {"O–Te–O": [101]}, "centre's_charge_e": {"intrinsic": 0.83, "Bader": 1.12}, "dipole_moment_D": 0.17, "highest_filled_level_eV": -5.97, "orbital_gap_eV": 4.7, "zero_point_energy_kJ_per_mol": 514.9, "entropy_at_298_K_J_per_mol_K": 461, "strongest_harmonic_infrared_bands_[cm⁻¹,km/mol]": [[855, 78], [968, 136], [1140, 177], [3131, 88], [3137, 66]], "atoms_Å": "Te 0.000 0.000 0.000; C -1.264 0.317 -3.295; C -0.288 1.259 -2.622; C -0.338 2.656 -3.199; O -0.590 1.386 -1.226; H -2.284 0.694 -3.189; H -1.035 0.228 -4.359; H -1.219 -0.676 -2.847; H 0.728 0.857 -2.727; H -1.339 3.077 -3.081; H 0.372 3.309 -2.691; H -0.095 2.636 -4.263; C -3.266 -2.517 0.631; C -2.634 -1.146 0.539; C -3.539 -0.133 -0.129; O -1.421 -1.309 -0.207; H -4.191 -2.471 1.209; H -2.589 -3.223 1.113; H -3.501 -2.891 -0.367; H -2.383 -0.793 1.548; H -4.465 -0.018 0.438; H -3.051 0.840 -0.196; H -3.789 -0.462 -1.139"}}, {"species": "Te(OiPr)", "name": "isopropoxotellurium", "formula": "C3H7OTe", "spin": "doublet", "⟨S²⟩_in_ωB97M-V": 0.754, "starts_relaxed": {"by the learned potential": 24, "by DFT, until clearly higher": 2}, "in_PBE0-D3(BJ)": {"bonds_to_the_centre": [{"ligand": "OiPr", "count": 1, "distances_Å": {"Te–O": 1.94}, "bond_order": 0.99, "relaxed_force_constant_N_per_m": 350, "ligand's_intrinsic_charge_e": -0.34}], "centre's_charge_e": {"intrinsic": 0.34, "Bader": 0.5}, "centre's_intrinsic_spin_population": 0.86, "dipole_moment_D": 1.45, "highest_filled_level_eV": -6.01, "orbital_gap_eV": 2.46, "zero_point_energy_kJ_per_mol": 256.3, "entropy_at_298_K_J_per_mol_K": 359, "strongest_harmonic_infrared_bands_[cm⁻¹,km/mol]": [[859, 27], [969, 71], [1139, 92], [1394, 28], [3138, 51]], "atoms_Å": "Te 0.000 0.000 0.000; C -2.571 2.031 2.581; C -2.225 1.439 1.233; C -3.401 0.747 0.579; O -1.169 0.498 1.466; H -1.699 2.510 3.027; H -3.361 2.777 2.473; H -2.922 1.250 3.258; H -1.853 2.227 0.568; H -4.215 1.453 0.407; H -3.108 0.325 -0.386; H -3.767 -0.060 1.217"}}, {"species": "OiPr", "name": "isopropoxyl radical", "formula": "C3H7O", "smiles": "CC(C)[O]", "spin": "doublet", "⟨S²⟩_in_ωB97M-V": 0.754}], "run_times": ["search over shapes, conformers and spins, with the learned potential OrbMol-v2, 3 runs (11 to 23 atoms): 14 to 147 s each on 4 vCPUs (AMD EPYC).", "PBE0-D3(BJ) relaxations and vibrations, in the DFT code (23 atoms): 471 s on 8 vCPUs (AMD EPYC).", "single points in four functionals, with PBE0's charges and bond orders, in the DFT code (23 atoms): 310 s on 8 vCPUs (AMD EPYC).", "PBE0-D3(BJ) relaxations and vibrations, in the DFT code, 2 runs (11 to 12 atoms): 35 to 296 s each on 4 vCPUs (AMD EPYC).", "single points in four functionals, with PBE0's charges and bond orders, in the DFT code, 2 runs (11 to 12 atoms): 49 to 218 s each on 4 vCPUs (AMD EPYC).", "PBE0 single points without and with spin–orbit coupling, in the DFT code (23 atoms): 30 s on 8 vCPUs (AMD EPYC).", "CCSD(T) in a triple-zeta basis, and MP2 in a quadruple-zeta one, in the DFT code (23 atoms): 27 s on one H200.", "PBE0 single points without and with spin–orbit coupling, in the DFT code, 2 runs (11 to 12 atoms): 33 to 69 s each on 4 vCPUs (AMD EPYC).", "CCSD(T) in a triple-zeta basis, and MP2 in a quadruple-zeta one, in the DFT code (12 atoms): 365 s on 16 vCPUs (AMD EPYC).", "CCSD(T) in a triple-zeta basis, and MP2 in a quadruple-zeta one, in the DFT code (11 atoms): 95 s on 8 vCPUs (AMD EPYC).", "PBE0-D3(BJ) single points of the two unrelaxed fragments, in the DFT code (12 atoms): 20 s on 8 vCPUs (AMD EPYC)."]}